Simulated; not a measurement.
{"formula": "MnWO4", "space_group": "C2/c", "property": "Bader charges", "method": {"name": "r²SCAN+U (U = 1.7 eV on Mn and 3 eV on W), with Bader's analysis of the density", "program": "our DFT code", "known_error": "In our tests on over 100 crystals, our DFT code's and VASP's mean charges of an element differed by 0.01 e in the median, and by about 0.3 e at most, in perchlorates, where our DFT code's match a calculation with all the electrons."}, "notes": ["Sites are numbered by element in the order of the structure's list, and are given only where an element's atoms differ by 0.05 e or more.", "A Bader charge is not an oxidation state: in a salt it's usually smaller, and in an alloy it also counts how the atoms share the space.", "Our own script averages the atoms' charges, and gives any maximum of the density on a bond between two like atoms of a non-metal or metalloid to those atoms.", "The values leave out spin–orbit coupling.", "The remaining notes are on the crystal's structure and ground state.", "In our tests on oxides of divalent Mn or Ni, the gap in r²SCAN with a U was mostly too narrow, by up to 1.8 eV.", "r²SCAN+U can choose the wrong magnetic order, or give one to a crystal that really has none."], "caution": "The crystal's structure or ground state is in some doubt; see the notes after the results.", "structure": {"cell": {"a": 11, "b": 5.729, "c": 4.93, "beta": 113.23}, "sites": [["Mn", "4c", 0.25, 0.25, 0], ["W", "4e", 0, 0.1915, 0.25], ["O", "8f", 0.1017, 0.0973, 0.6478], ["O", "8f", 0.1228, 0.3764, 0.2141]], "relaxed_in": "r²SCAN+U (U = 1.7 eV on Mn and 3 eV on W)", "starting_structure": "a calculated one from the Open Quantum Materials Database"}, "values": {"mean_charges_e": {"Mn": 1.62, "W": 3.14, "O": -1.19}, "charges_of_unlike_sites_e": {"O1": -1.26, "O2": -1.12}, "mean_basin_volumes_Å3": {"Mn": 10.7, "W": 8.9, "O": 12.9}}, "ground_state": {"method": "r²SCAN+U", "program": "our DFT code", "energy_above_hull_meV_per_atom": 66, "magnetic_order": "antiferromagnetic"}, "notes_on_the_results": {"notes": ["The remaining notes are on the crystal's structure and ground state.", "The crystal lies 66 meV per atom above another structure of this formula, a measured one (COD 9013908) in space group P2/c."]}, "run_times": {"this_property": ["Our DFT code, r²SCAN+U single point with Bader charges (24 atoms, 168 k-points, spin-polarised): 48 s on 16 vCPUs (AMD EPYC)."]}}